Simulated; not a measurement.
{"formula": "Rb2CeNpO6", "space_group": "Fm-3m", "property": "band gap", "method": {"name": "HSE06, without phonons or spin–orbit coupling", "program": "dft", "known_error": "We have no test on such magnets, and in our tests on four magnetic dioxides of actinides HSE06 missed the measured gap by 0.3 eV on average."}, "notes": ["Whether the gap is direct is judged in the zone of the magnetic cell, which is twice as large as the crystal's primitive cell and folds its bands.", "Spin–orbit coupling, which is left out, splits a partly filled f shell, and may change this gap markedly.", "The remaining notes are on the crystal's structure and ground state.", "A partly filled 5f shell has several states in r²SCAN, and a calculation can end in one that is up to 0.1 eV per atom above the lowest, with another gap and another ranking of the magnetic orders.", "The ground state's moments on neptunium are the spins alone, without the orbital moments that spin–orbit coupling brings. The real moments on neptunium, and their order, may be quite different, or they may vanish.", "r²SCAN puts the filled 5f levels of neptunium too high and the empty ones too low, so the real gap may be much wider than r²SCAN's, as it was by 1.5 to 2 eV in our tests of three dioxides.", "r²SCAN can choose the wrong magnetic order, or give one to a crystal that really has none."], "caution": "The crystal's structure or ground state is in some doubt; see the notes after the results.", "structure": {"cell": {"a": 8.668}, "sites": [["Rb", "8c", 0.25, 0.25, 0.25], ["Ce", "4a", 0, 0, 0], ["Np", "4b", 0.5, 0.5, 0.5], ["O", "24e", 0.2607, 0, 0]], "relaxed_in": "r²SCAN", "starting_structure": "a calculated one from the Alexandria database"}, "values": {"band_gap_eV": 3.49, "gap_type": "direct", "least_direct_gap_eV": 3.49, "band_gap_with_spin_orbit_eV": null}, "ground_state": {"method": "r²SCAN", "program": "dft", "energy_above_hull_meV_per_atom": 45, "band_gap_eV": 1.58, "band_gap_with_spin_orbit_eV": 1.36, "magnetic_order": "antiferromagnetic", "kind_of_order_is_decided_in_this_method": false}, "notes_on_the_results": {"notes": ["HSE06 with spin–orbit coupling isn't set up here for magnets. The change that the coupling makes in r²SCAN would leave a gap of 3.26 eV, but what it does to this partly filled shell there needn't hold in HSE06.", "The remaining notes are on the crystal's structure and ground state.", "The magnetic order is undecided, since the lowest states are too close to rank with confidence."]}, "run_times": {"this_property": ["HSE06 single point with band energies, 2 runs (20 atoms, 25 k-points, bands at 5 k-points, spin-polarised): 3.8 to 5.7 min each on 16 vCPUs (Intel Xeon).", "PBEsol+U single point, 2 runs (20 atoms, 16 k-points, spin-polarised): 25 to 28 s each on 4 vCPUs (Intel Xeon).", "PBEsol+U search for the lowest filling of the orbitals (20 atoms, 16 k-points, spin-polarised, light settings): 55 s on 4 vCPUs (Intel Xeon).", "Together these used 2.6 vCPU-hours."]}}